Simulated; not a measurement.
{"what": "Decomposition of Ni(EtCp)2 in the gas", "formula": "NiC14H18", "abbreviations": {"EtCp": "ethylcyclopentadienyl, C7H9"}, "about": "The first step by which one uncharged molecule falls into two, in the gas, which competes with atomic layer deposition. Routes of several steps, chains of radicals, reactions between molecules and those on surfaces weren't searched, and any of them can be far faster. The molecule is a precursor, a co-reactant or a possible by-product of a cycle that deposits a conductor, and may never have been made. Formulas show which atoms are joined, and no multiple bonds.", "method": {"program": "The DFT code, in Gaussian basis sets, with all electrons and scalar relativity (X2C), but for the values that are marked as in plane waves.", "search": "The learned potential OrbMol-v2 searched each species' shapes, conformers and spins. It also ranked the breaking of every bond outside a ring, and the usual eliminations, in which an atom or group moves through a ring of up to six to another that then leaves. It sought the saddles of up to six with low products. DFT followed the loss of each ligand from a metal, and what the potential found likeliest of the rest. Retro-ene steps, those that break two bonds of a ring, and most within one alkyl group weren't searched.", "structures": "The lowest few forms of each low spin, and the saddles, were relaxed in PBE0-D3(BJ), which also gave the harmonic vibrations. That used x2c-TZVPPall on C and H, and the energies' basis on other atoms.", "energies": "Single points on those structures, each with a search for lower electronic states, in x2c-TZVPPall (quadruple zeta from K on) with added diffuse functions, and with no counterpoise correction. Open shells are unrestricted, and so is a singlet where that lowers it. Each species has the spin that is lowest in ωB97M-V, which is the main method, and a saddle has the molecule's. ωB97M(2) is a double hybrid, which can fail badly for a partly filled d shell.", "plane_waves": "Four functionals that are used on metals' surfaces are shown for comparison, and enter no rate. They are PAW single points on the same structures and spins, with 10 Å or more between periodic images, and cutoffs centred on 510 or 570 eV. RPBE has no dispersion, and optB88-vdW is close kin to rev-vdW-DF2, so their agreement shows little.", "thermal_terms": "An ideal gas of rigid rotors with unscaled harmonic vibrations, in one conformer. The entropy of modes under about 100 cm⁻¹ is damped by Grimme's formula. All the methods share these terms, and the spin–orbit shift.", "charges_and_bond_orders": "Intrinsic charges come from the DFT code's own form of intrinsic atomic orbitals, and bond orders are Wiberg–Mayer indices in similar orbitals.", "rates": "A channel with a saddle has transition-state theory's rate, with no tunnelling. One without is a rough ceiling, as no path was calculated: the equilibrium constant, times the rate at which its products would rejoin at every collision of hard spheres 5 Å across. That ceiling and kT/h cap every channel. A barrier to rejoining, a change of spin or the need to line up can make the real rate lower by powers of ten. Each is then slowed to 100 Pa of N2 by Lindemann and Hinshelwood's formula, with strong collisions and harmonic states. They're forward rates alone, and an error of 10 kJ/mol changes one 8-fold at 300 °C. The shared entropies' error can be tenfold too, and isn't in the spread."}, "check_against_measurements": "A check on 9 measured activation energies (of β-hydride elimination from alkyls of B, Al and Ga, and of the decay of SiH4, Si2H6 and GeH4) missed its marks, as only 5 gave a saddle in PBE0. With ωB97M-V added for such saddles, 9 of the same cases give one, and ωB97M-V is off by a mean of 10 kJ/mol (6.3%), and most on Si2H6, whose saddle lies under its products. Its changes between like molecules are 83% off, and too few are clear for a verdict. On 36 measured main-group bond enthalpies (nearly all to H, halogens or alkyls, and none of them to Ga or In), ωB97M-V is off by a mean of 10 kJ/mol (3.1%), and passes the marks that were set beforehand. On 30 measured transition metals' bond enthalpies (nearly all to F, Cl or methyl, and none of them to Zr or Hf), ωB97M-V is off by a mean of 18 kJ/mol (4.8%), and passes the marks that were set beforehand. Those had too few cases like this molecule's fastest channel to check it. Against 5 measured rates of silanes' and aluminium alkyls' eliminations at high pressure, the rates were off by a mean factor of 18.1 in ωB97M-V, 19.8 in PBE0-D3(BJ) and 86.0 in r²SCAN-D4. As free-energy barriers, in ωB97M-V, 8 differences between them of over 0.2 eV (0.68 on average) were 29% off, and 100% had the right sign. So ωB97M-V missed our pass mark (tenfold, with differences under 50% off and 85% right in sign). No transition metal's rate was checked, nor the slowing at low pressure.", "searched": {"starts_of_the_molecule": 74, "channels_ranked_by_the_learned_potential": 29, "saddles_sought": 5, "saddles_that_it_found": 5}, "channels": [{"reaction": "Ni(EtCp)2 → NiH(EtCp) + cyclo[C(CHCH3)CHCHCHCH]", "how": "H moves from C to Ni, in a form in which a ligand has partly or wholly let go of the metal", "products_less_the_molecule": {"enthalpy_at_298_K_kJ_per_mol": {"ωB97M-V": 263.1, "PBE0-D3(BJ)": 262.9, "r²SCAN-D4": 263.3, "ωB97M(2)": 296.8}, "agreement": "They agree on its sign, and span 34 kJ/mol, or 13% of ωB97M-V's.", "the_same_in_plane_waves": {"rev-vdW-DF2": 248.5, "r²SCAN+rVV10": 268.4, "optB88-vdW": 243.9, "RPBE": 189.6}, "PBE0-D3(BJ)_entropy_at_298_K_and_1_bar_J_per_mol_K": 200}, "saddle": {"notes": "It's the lowest of 32 tries with the learned potential, refined in ωB97M-V. Only the potential's own saddle, which lies close by, was followed downhill to both sides. At the saddle these bonds of the molecule are already open: Ni–C (3.02 Å), Ni–C (3.82 Å), Ni–C (3.77 Å). So it may join an isomer of the molecule to a complex of the products. The opening's own barrier wasn't calculated, which makes the rate a ceiling for this route, and another molecule's saddle may be of another kind. PBE0-D3(BJ) gave no saddle, so for this barrier the molecule's structure and vibrations are ωB97M-V's too. In ωB97M-V's enthalpy it lies below the separate products.", "over_the_molecule": {"enthalpy_at_298_K_kJ_per_mol": {"ωB97M-V": 235.9, "PBE0-D3(BJ)": 223.6, "r²SCAN-D4": 197.2, "ωB97M(2)": 233.1}, "agreement": "They agree on its sign, and span 39 kJ/mol, or 16% of ωB97M-V's.", "the_same_in_plane_waves": {"rev-vdW-DF2": 179.2, "r²SCAN+rVV10": 199.3, "optB88-vdW": 175.0, "RPBE": 181.1}, "ωB97M-V_entropy_at_298_K_and_1_bar_J_per_mol_K": 5}, "in_ωB97M-V": {"imaginary_wavenumber_cm⁻¹": 318, "breaking": [{"bond": "C–H", "length_Å": 1.941, "PBE0_order": 0.25}, {"bond": "Ni–C", "length_Å": 2.229, "PBE0_order": 0.16}], "forming": [{"bond": "Ni–H", "length_Å": 1.527, "PBE0_order": 0.45}], "atoms_Å": "Ni 0.000 0.000 0.000; C -2.936 0.600 0.707; H -3.138 -0.243 1.361; H -2.458 1.383 1.292; H -3.885 0.991 0.333; C -2.091 0.188 -0.467; H -0.982 -1.023 0.566; H -2.396 -0.728 -0.957; C -1.437 1.125 -1.280; C -1.243 2.546 -1.035; H -1.513 3.066 -0.130; C -0.683 3.087 -2.149; H -0.428 4.127 -2.287; C -0.491 2.044 -3.136; H -0.076 2.190 -4.121; C -0.940 0.868 -2.623; H -0.964 -0.093 -3.115; C 1.971 -1.386 -2.531; H 0.969 -1.779 -2.350; H 2.473 -2.051 -3.233; H 1.860 -0.410 -3.004; C 2.749 -1.280 -1.222; H 3.773 -0.962 -1.433; H 2.823 -2.264 -0.756; C 2.142 -0.325 -0.234; C 1.805 -0.622 1.109; H 1.894 -1.590 1.574; C 1.277 0.550 1.711; H 0.907 0.634 2.719; C 1.309 1.582 0.745; H 0.963 2.592 0.882; C 1.833 1.047 -0.459; H 1.946 1.583 -1.388"}}, "ceiling_on_the_forward_rate_at_300_°C": {"log10_per_s_in_100_Pa_of_N2": {"ωB97M-V": -8.1, "PBE0-D3(BJ)": -7.0, "r²SCAN-D4": -4.6, "ωB97M(2)": -7.9}, "in_ωB97M-V": {"at_high_pressure": {"log10_per_s": -8.1, "Arrhenius_energy_kJ_per_mol": 241, "log10_of_the_prefactor_per_s": 13.9}, "log10_of_the_share_of_10_Pa_of_this_reactant_that_this_step_alone_would_split_at_equilibrium": -4.6}}}, {"reaction": "Ni(EtCp)2 → Ni(cyclo[C(CH2)CHCHCHCH])(EtCp) + CH3", "how": "a covalent bond breaks", "products_less_the_molecule": {"enthalpy_at_298_K_kJ_per_mol": {"ωB97M-V": 304.5, "PBE0-D3(BJ)": 290.2, "r²SCAN-D4": 248.4, "ωB97M(2)": 268.7}, "agreement": "They agree on its sign, and span 56 kJ/mol, or 18% of ωB97M-V's.", "the_same_in_plane_waves": {"rev-vdW-DF2": 242.1, "r²SCAN+rVV10": 251.8, "optB88-vdW": 235.4, "RPBE": 212.2}, "PBE0-D3(BJ)_entropy_at_298_K_and_1_bar_J_per_mol_K": 161}, "ceiling_on_the_forward_rate_at_300_°C": {"log10_per_s_in_100_Pa_of_N2": {"ωB97M-V": -9.3, "PBE0-D3(BJ)": -8.0, "r²SCAN-D4": -4.2, "ωB97M(2)": -6.0}, "in_ωB97M-V": {"at_high_pressure": {"log10_per_s": -9.3, "Arrhenius_energy_kJ_per_mol": 304, "log10_of_the_prefactor_per_s": 18.5}, "log10_of_the_share_of_10_Pa_of_this_reactant_that_this_step_alone_would_split_at_equilibrium": -7.6}}}, {"reaction": "Ni(EtCp)2 → Ni(EtCp) + EtCp", "how": "a ligand leaves the metal", "products_less_the_molecule": {"enthalpy_at_298_K_kJ_per_mol": {"ωB97M-V": 336.5, "PBE0-D3(BJ)": 342.6, "r²SCAN-D4": 370.1, "ωB97M(2)": 369.3}, "agreement": "They agree on its sign, and span 34 kJ/mol, or 10% of ωB97M-V's.", "the_same_in_plane_waves": {"rev-vdW-DF2": 346.4, "r²SCAN+rVV10": 376.3, "optB88-vdW": 343.0, "RPBE": 282.4}, "PBE0-D3(BJ)_entropy_at_298_K_and_1_bar_J_per_mol_K": 205}, "ceiling_on_the_forward_rate_at_300_°C": {"log10_per_s_in_100_Pa_of_N2": {"ωB97M-V": -10.1, "PBE0-D3(BJ)": -10.6, "r²SCAN-D4": -13.1, "ωB97M(2)": -13.1}, "in_ωB97M-V": {"at_high_pressure": {"log10_per_s": -10.1, "Arrhenius_energy_kJ_per_mol": 337, "log10_of_the_prefactor_per_s": 20.6}, "log10_of_the_share_of_10_Pa_of_this_reactant_that_this_step_alone_would_split_at_equilibrium": -7.9}}}, {"reaction": "Ni(EtCp)2 → Ni(EtCp)(CH3) + cyclo[C(CH2)CHCHCHCH]", "how": "C moves from C to Ni, in a form in which a ligand has partly or wholly let go of the metal", "products_less_the_molecule": {"enthalpy_at_298_K_kJ_per_mol": {"ωB97M-V": 256.0, "PBE0-D3(BJ)": 259.9, "r²SCAN-D4": 259.2, "ωB97M(2)": 287.9}, "agreement": "They agree on its sign, and span 32 kJ/mol, or 12% of ωB97M-V's.", "the_same_in_plane_waves": {"rev-vdW-DF2": 246.1, "r²SCAN+rVV10": 264.6, "optB88-vdW": 239.2, "RPBE": 182.4}, "PBE0-D3(BJ)_entropy_at_298_K_and_1_bar_J_per_mol_K": 200}, "saddle": {"notes": "It's the lowest of 32 tries with the learned potential, refined in PBE0-D3(BJ). Only the potential's own saddle, which lies close by, was followed downhill to both sides. At the saddle these bonds of the molecule are already open: Ni–C (3.69 Å), Ni–C (3.70 Å). So it may join an isomer of the molecule to a complex of the products. The opening's own barrier wasn't calculated, which makes the rate a ceiling for this route, and another molecule's saddle may be of another kind.", "over_the_molecule": {"enthalpy_at_298_K_kJ_per_mol": {"ωB97M-V": 283.4, "PBE0-D3(BJ)": 270.0, "r²SCAN-D4": 246.9, "ωB97M(2)": 283.2}, "agreement": "They agree on its sign, and span 37 kJ/mol, or 13% of ωB97M-V's.", "the_same_in_plane_waves": {"rev-vdW-DF2": 230.3, "r²SCAN+rVV10": 248.7, "optB88-vdW": 225.3, "RPBE": 232.9}, "PBE0-D3(BJ)_entropy_at_298_K_and_1_bar_J_per_mol_K": 5}, "in_PBE0-D3(BJ)": {"imaginary_wavenumber_cm⁻¹": 332, "breaking": [{"bond": "C–C", "length_Å": 2.108, "PBE0_order": 0.53}, {"bond": "Ni–C", "length_Å": 2.117, "PBE0_order": 0.21}], "forming": [{"bond": "Ni–C", "length_Å": 2.108, "PBE0_order": 0.3}], "atoms_Å": "Ni 0.000 0.000 0.000; C -1.509 -0.945 1.128; H -2.581 -1.108 1.144; H -1.011 -1.915 1.114; H -1.236 -0.382 2.021; C -2.014 -0.042 -0.709; H -2.432 -0.992 -1.018; H -2.721 0.595 -0.194; C -1.165 0.605 -1.661; C -0.926 2.023 -1.767; H -1.281 2.766 -1.067; C -0.213 2.242 -2.918; H 0.109 3.204 -3.290; C 0.020 0.986 -3.562; H 0.544 0.852 -4.498; C -0.547 -0.010 -2.809; H -0.572 -1.067 -3.036; C 1.542 -3.044 -1.283; H 1.710 -3.519 -0.315; H 1.823 -3.762 -2.055; H 0.471 -2.850 -1.377; C 2.340 -1.757 -1.421; H 2.177 -1.324 -2.410; H 3.410 -1.986 -1.357; C 2.009 -0.720 -0.397; C 1.735 -0.933 0.983; H 1.686 -1.891 1.478; C 1.490 0.318 1.589; H 1.223 0.482 2.621; C 1.607 1.316 0.589; H 1.449 2.375 0.722; C 1.944 0.677 -0.627; H 2.034 1.156 -1.590"}}, "ceiling_on_the_forward_rate_at_300_°C": {"log10_per_s_in_100_Pa_of_N2": {"ωB97M-V": -12.5, "PBE0-D3(BJ)": -11.3, "r²SCAN-D4": -9.2, "ωB97M(2)": -12.5}, "in_ωB97M-V": {"at_high_pressure": {"log10_per_s": -12.5, "Arrhenius_energy_kJ_per_mol": 288, "log10_of_the_prefactor_per_s": 13.8}, "log10_of_the_share_of_10_Pa_of_this_reactant_that_this_step_alone_would_split_at_equilibrium": -4.3}}}], "these_channels_together": {"conditions": "10 Pa of the vapour in 100 Pa of N2. In ωB97M-V at 300 °C the fastest is Ni(EtCp)2 → NiH(EtCp) + cyclo[C(CHCH3)CHCHCHCH], which has only a ceiling. It's for single molecules, with no oligomer counted.", "fastest_of_them_at_300_°C": {"ωB97M-V": "Ni(EtCp)2 → NiH(EtCp) + cyclo[C(CHCH3)CHCHCHCH]", "PBE0-D3(BJ)": "Ni(EtCp)2 → NiH(EtCp) + cyclo[C(CHCH3)CHCHCHCH]", "r²SCAN-D4": "Ni(EtCp)2 → Ni(cyclo[C(CH2)CHCHCHCH])(EtCp) + CH3", "ωB97M(2)": "Ni(EtCp)2 → Ni(cyclo[C(CH2)CHCHCHCH])(EtCp) + CH3"}, "log10_of_the_ceiling_on_the_forward_rate_per_s": {"100 °C": {"ωB97M-V": -19.9, "PBE0-D3(BJ)": -18.2, "r²SCAN-D4": -16.1, "ωB97M(2)": -19.1}, "200 °C": {"ωB97M-V": -12.8, "PBE0-D3(BJ)": -11.4, "r²SCAN-D4": -8.5, "ωB97M(2)": -11.2}, "300 °C": {"ωB97M-V": -8.1, "PBE0-D3(BJ)": -7.0, "r²SCAN-D4": -4.0, "ωB97M(2)": -6.0}, "400 °C": {"ωB97M-V": -4.6, "PBE0-D3(BJ)": -3.7, "r²SCAN-D4": -0.8, "ωB97M(2)": -2.4}}, "spread_across_methods_in_powers_of_ten": {"100 °C": 3.8, "200 °C": 4.3, "300 °C": 4.1, "400 °C": 3.9}, "°C_at_which_the_ceiling_on_the_forward_rate_reaches_0.01_per_s": {"ωB97M-V": 490, "PBE0-D3(BJ)": 460, "r²SCAN-D4": 360, "ωB97M(2)": 415}, "°C_at_which_Ni(EtCp)2 → NiH(EtCp) + cyclo[C(CHCH3)CHCHCHCH]_alone_would_split_1%_of_10_Pa_of_its_reactant_at_equilibrium": {"ωB97M-V": 455, "PBE0-D3(BJ)": 450, "r²SCAN-D4": 455, "ωB97M(2)": 545}}, "species": [{"species": "Ni(EtCp)2", "spin_in_ωB97M-V": "triplet", "spins_relaxed_in_DFT": ["singlet", "triplet"], "other_low_spins'_electronic_energies_over_it_kJ_per_mol": {"broken-symmetry singlet": {"ωB97M-V": 42.2, "PBE0-D3(BJ)": 38.6, "r²SCAN-D4": 32.8, "ωB97M(2)": 23.2}}, "in_PBE0-D3(BJ)": {"ligands": [{"ligand": "EtCp", "count": 2, "distances_Å": {"Ni–C": [2.176, 2.176, 2.18, 2.182, 2.189]}, "summed_bond_order": 0.89, "intrinsic_charge_e": -0.58}], "centre's_charge_e": {"intrinsic": 1.15, "Bader": 0.84}, "dipole_moment_D": 0.51, "highest_filled_level_eV": -5.02, "orbital_gap_eV": 4.19, "zero_point_energy_kJ_per_mol": 735.7, "entropy_at_298_K_J_per_mol_K": 525, "atoms_Å": "Ni 0.000 0.000 0.000; C -3.124 -1.193 1.801; H -3.706 -1.994 2.260; H -2.160 -1.136 2.310; H -3.653 -0.256 1.984; C -2.938 -1.443 0.314; H -2.480 -2.424 0.159; H -3.922 -1.496 -0.167; C -2.115 -0.409 -0.386; C -1.957 0.953 -0.021; H -2.380 1.426 0.851; C -1.128 1.585 -0.982; H -0.812 2.617 -0.965; C -0.766 0.618 -1.947; H -0.123 0.779 -2.798; C -1.369 -0.609 -1.578; H -1.276 -1.545 -2.108; C 0.653 -3.758 -0.263; H 0.571 -4.081 0.776; H 0.835 -4.646 -0.870; H -0.310 -3.337 -0.557; C 1.768 -2.741 -0.441; H 1.874 -2.490 -1.500; H 2.720 -3.198 -0.147; C 1.581 -1.478 0.338; C 0.835 -1.309 1.533; H 0.258 -2.073 2.030; C 0.961 0.038 1.957; H 0.490 0.477 2.824; C 1.783 0.712 1.025; H 2.053 1.756 1.054; C 2.162 -0.221 0.028; H 2.778 -0.013 -0.834"}}, {"species": "Ni(EtCp)", "spin_in_ωB97M-V": "doublet", "spins_relaxed_in_DFT": ["doublet", "quartet"], "other_low_spins'_electronic_energies_over_it_kJ_per_mol": {"quartet": {"ωB97M-V": 57.7, "PBE0-D3(BJ)": 31.2, "r²SCAN-D4": 11.8, "ωB97M(2)": 62.7}}, "in_PBE0-D3(BJ)": {"ligands": [{"ligand": "EtCp", "count": 1, "distances_Å": {"Ni–C": [2.119, 2.129, 2.145, 2.145, 2.15]}, "summed_bond_order": 0.92, "intrinsic_charge_e": -0.81}], "centre's_charge_e": {"intrinsic": 0.81, "Bader": 0.53}, "atoms_Å": "Ni 0.000 0.000 0.000; C 1.719 3.151 -0.309; H 2.181 2.764 -1.218; H 2.014 4.197 -0.205; H 0.635 3.118 -0.448; C 2.126 2.336 0.909; H 1.658 2.754 1.804; H 3.208 2.435 1.058; C 1.775 0.885 0.817; C 2.114 -0.003 -0.256; H 2.649 0.273 -1.152; C 1.692 -1.315 0.089; H 1.841 -2.209 -0.496; C 1.054 -1.237 1.360; H 0.634 -2.068 1.907; C 1.136 0.111 1.823; H 0.799 0.479 2.780"}}, {"species": "EtCp", "spin_in_ωB97M-V": "doublet", "in_PBE0-D3(BJ)": {"bond_lengths_Å": {"C–H": [1.08, 1.09, 1.1], "C–C": [1.35, 1.39, 1.4, 1.46, 1.48, 1.52]}, "atoms_Å": "C 0.000 0.000 0.000; H -0.843 0.594 -0.357; H 0.036 -0.917 -0.590; H 0.913 0.562 -0.199; C -0.134 -0.306 1.480; H -0.119 0.625 2.061; H 0.746 -0.861 1.832; C -1.345 -1.070 1.862; C -1.663 -1.466 3.232; H -1.051 -1.243 4.094; C -2.834 -2.144 3.212; H -3.352 -2.575 4.056; C -3.292 -2.197 1.829; H -4.203 -2.675 1.494; C -2.373 -1.539 1.029; H -2.433 -1.409 -0.040"}}, {"species": "Ni(cyclo[C(CH2)CHCHCHCH])(EtCp)", "spin_in_ωB97M-V": "doublet", "spins_relaxed_in_DFT": ["doublet"], "in_PBE0-D3(BJ)": {"ligands": [{"ligand": "cyclo[C(CH2)CHCHCHCH]", "count": 1, "distances_Å": {"Ni–C": [1.969, 1.982]}, "summed_bond_order": 0.78, "intrinsic_charge_e": -0.48}, {"ligand": "EtCp", "count": 1, "distances_Å": {"Ni–C": [2.11, 2.116, 2.118, 2.126, 2.134]}, "summed_bond_order": 0.9, "intrinsic_charge_e": -0.54}], "centre's_charge_e": {"intrinsic": 1.02, "Bader": 0.7}, "atoms_Å": "Ni 0.000 0.000 0.000; C 0.535 1.728 -0.777; H 1.585 1.722 -1.049; H -0.145 2.056 -1.555; C 0.175 1.887 0.578; C -1.143 2.193 1.114; H -2.021 2.374 0.511; C -1.047 2.222 2.474; H -1.857 2.417 3.163; C 0.309 1.931 2.856; H 0.669 1.875 3.873; C 1.053 1.723 1.731; H 2.111 1.512 1.672; C 0.275 -1.807 3.517; H 1.070 -1.093 3.292; H 0.662 -2.814 3.349; H 0.036 -1.715 4.578; C -0.951 -1.532 2.666; H -1.334 -0.532 2.896; H -1.751 -2.231 2.933; C -0.705 -1.622 1.195; C 0.504 -1.983 0.541; H 1.429 -2.241 1.031; C 0.311 -1.901 -0.862; H 1.048 -2.116 -1.619; C -1.033 -1.495 -1.088; H -1.495 -1.335 -2.049; C -1.651 -1.327 0.173; H -2.663 -0.990 0.341"}}, {"species": "CH3", "spin_in_ωB97M-V": "doublet", "in_PBE0-D3(BJ)": {"bond_lengths_Å": {"C–H": [1.08]}, "atoms_Å": "C 0.000 0.000 0.000; H 0.208 0.568 0.894; H -0.318 -1.029 0.076; H 0.110 0.460 -0.970"}}, {"species": "NiH(EtCp)", "spin_in_ωB97M-V": "triplet", "spins_relaxed_in_DFT": ["singlet", "triplet"], "other_low_spins'_electronic_energies_over_it_kJ_per_mol": {"broken-symmetry singlet": {"ωB97M-V": 39.3, "PBE0-D3(BJ)": 37.9, "r²SCAN-D4": 29.5, "ωB97M(2)": 12.5}}, "in_PBE0-D3(BJ)": {"ligands": [{"ligand": "EtCp", "count": 1, "distances_Å": {"Ni–C": [2.139, 2.141, 2.155, 2.155, 2.189]}, "summed_bond_order": 0.96, "intrinsic_charge_e": -0.55}, {"ligand": "H", "count": 1, "distances_Å": {"Ni–H": [1.53]}, "summed_bond_order": 0.74, "intrinsic_charge_e": -0.41}], "centre's_charge_e": {"intrinsic": 0.96, "Bader": 0.71}, "atoms_Å": "Ni 0.000 0.000 0.000; C 2.302 1.106 2.729; H 2.570 1.239 3.778; H 1.334 1.579 2.556; H 3.047 1.634 2.131; C 2.246 -0.370 2.372; H 3.225 -0.828 2.557; H 1.544 -0.885 3.032; C 1.859 -0.648 0.957; C 2.142 0.148 -0.183; H 2.667 1.091 -0.179; C 1.603 -0.493 -1.329; H 1.651 -0.126 -2.343; C 0.970 -1.682 -0.903; H 0.446 -2.384 -1.533; C 1.118 -1.771 0.505; H 0.726 -2.554 1.137; H -0.883 0.802 0.958"}}, {"species": "cyclo[C(CHCH3)CHCHCHCH]", "spin_in_ωB97M-V": "singlet", "in_PBE0-D3(BJ)": {"bond_lengths_Å": {"C–H": [1.08, 1.09], "C–C": [1.34, 1.35, 1.46, 1.48]}, "atoms_Å": "C 0.000 0.000 0.000; H 0.924 0.584 -0.052; H 0.003 -0.569 0.928; H -0.818 0.726 0.040; C -0.133 -0.866 -1.195; H -0.143 -0.359 -2.157; C -0.243 -2.204 -1.204; C -0.375 -3.030 -2.403; H -0.398 -2.643 -3.411; C -0.459 -4.318 -2.015; H -0.565 -5.178 -2.662; C -0.385 -4.376 -0.557; H -0.427 -5.286 0.025; C -0.256 -3.124 -0.069; H -0.177 -2.843 0.970"}}, {"species": "Ni(EtCp)(CH3)", "spin_in_ωB97M-V": "triplet", "spins_relaxed_in_DFT": ["singlet", "triplet"], "other_low_spins'_electronic_energies_over_it_kJ_per_mol": {"broken-symmetry singlet": {"ωB97M-V": 42.6, "PBE0-D3(BJ)": 40.2, "r²SCAN-D4": 31.0, "ωB97M(2)": 18.8}}, "in_PBE0-D3(BJ)": {"ligands": [{"ligand": "CH3", "count": 1, "distances_Å": {"Ni–C": [1.938]}, "summed_bond_order": 0.73, "intrinsic_charge_e": -0.5}, {"ligand": "EtCp", "count": 1, "distances_Å": {"Ni–C": [2.146, 2.151, 2.156, 2.16, 2.185]}, "summed_bond_order": 0.98, "intrinsic_charge_e": -0.56}], "centre's_charge_e": {"intrinsic": 1.05, "Bader": 0.79}, "atoms_Å": "Ni 0.000 0.000 0.000; C -0.791 -1.756 -0.215; H -0.337 -2.280 -1.063; H -0.617 -2.368 0.676; H -1.869 -1.714 -0.388; C -3.219 0.694 1.766; H -2.840 1.106 2.703; H -2.821 -0.317 1.659; H -4.304 0.628 1.852; C -2.824 1.557 0.579; H -3.275 1.160 -0.334; H -3.241 2.563 0.706; C -1.351 1.677 0.369; C -0.702 1.842 -0.883; H -1.196 1.877 -1.842; C 0.696 1.925 -0.663; H 1.453 2.034 -1.424; C 0.924 1.797 0.725; H 1.885 1.801 1.215; C -0.336 1.639 1.359; H -0.492 1.494 2.417"}}, {"species": "cyclo[C(CH2)CHCHCHCH]", "spin_in_ωB97M-V": "singlet", "in_PBE0-D3(BJ)": {"bond_lengths_Å": {"C–H": [1.08], "C–C": [1.34, 1.35, 1.47]}, "atoms_Å": "C 0.000 0.000 0.000; H 0.631 -0.708 0.524; H 0.177 0.136 -1.060; C -0.958 0.679 0.636; C -1.875 1.660 0.051; H -1.878 1.952 -0.988; C -2.681 2.106 1.033; H -3.470 2.838 0.933; C -2.323 1.437 2.288; H -2.811 1.609 3.237; C -1.302 0.590 2.058; H -0.804 -0.052 2.769"}}], "relaxed_again_in_plane_waves": {"method": "From the same search, relaxed in rev-vdW-DF2 with the spin held, and with vibrations by finite differences. Its entropy is harmonic, at 1 bar, with softer modes raised to 50 cm⁻¹.", "species": [{"species": "Ni(EtCp)2", "in_rev-vdW-DF2": {"spin": "triplet", "entropy_at_298_K_J_per_mol_K": 546, "wavenumbers_cm⁻¹_(imaginary_as_negative)": "24 60 62 78 82 130 139 181 190 218 224 231 239 246 293 317 353 410 411 577 582 588 593 621 624 741 742 756 758 763 765 811 812 828 837 846 854 893 898 968 968 1011 1013 1030 1032 1040 1043 1045 1048 1059 1060 1193 1195 1220 1222 1248 1249 1297 1301 1335 1343 1354 1358 1362 1365 1393 1393 1426 1428 1445 1446 1456 1456 1465 1467 2903 2904 2943 2944 2947 2947 3010 3011 3015 3016 3122 3124 3129 3131 3139 3140 3150 3151"}, "other_low_spins'_electronic_energies_over_it_kJ_per_mol": {"singlet": {"rev-vdW-DF2": 28.2, "optB88-vdW": 29.5, "RPBE": 42.7}}, "the_singlet_was_relaxed_as_a_closed_shell_and_its_energy_has_opposed_spins_in": ["r²SCAN+rVV10"]}]}, "run_times": ["search over shapes, conformers and spins, with the learned potential OrbMol-v2, 2 runs (29 to 33 atoms): 206 to 393 s each on 16 vCPUs (AMD EPYC).", "rev-vdW-DF2 relaxations and vibrations in plane waves, in the DFT code (33 atoms): 3,259 s on 16 vCPUs (AMD EPYC).", "single points in four functionals in plane waves, in the DFT code, 8 runs (29 to 33 atoms): 94 to 362 s each on 16 vCPUs (AMD EPYC).", "PBE0-D3(BJ) relaxations and vibrations, in the DFT code, 2 runs (29 to 33 atoms): 1,058 to 2,192 s each on 16 vCPUs (AMD EPYC).", "single points in four functionals, with PBE0's charges and bond orders, in the DFT code, 6 runs (29 to 33 atoms): 319 to 599 s each on 16 vCPUs (AMD EPYC).", "survey of the ways to fall apart, with the learned potential OrbMol-v2 (33 atoms): 63 s on 16 vCPUs (Intel Xeon).", "search over shapes, conformers and spins, with the learned potential OrbMol-v2, 7 runs (4 to 21 atoms): 16 to 218 s each on 4 vCPUs (AMD EPYC).", "PBE0-D3(BJ) relaxations and vibrations, in the DFT code, 4 runs (16 to 21 atoms): 66 to 1,405 s each on 8 vCPUs (AMD EPYC).", "single points in four functionals, with PBE0's charges and bond orders, in the DFT code, 7 runs (16 to 21 atoms): 60 to 634 s each on 8 vCPUs (AMD EPYC).", "single points in four functionals in plane waves, in the DFT code, 7 runs (4 to 21 atoms): 67 to 375 s each on 8 vCPUs (AMD EPYC).", "PBE0-D3(BJ) relaxations and vibrations, in the DFT code, 3 runs (4 to 15 atoms): 8 to 44 s each on 4 vCPUs (AMD EPYC).", "single points in four functionals, with PBE0's charges and bond orders, in the DFT code, 3 runs (4 to 15 atoms): 8 to 56 s each on 4 vCPUs (AMD EPYC).", "search for a saddle point, with the learned potential OrbMol-v2, 5 runs (33 atoms): 559 to 977 s each on 16 vCPUs (AMD EPYC, Intel Xeon).", "PBE0-D3(BJ) saddle search and vibrations, in the DFT code, 2 runs (33 atoms): 546 to 615 s each on 16 vCPUs (AMD EPYC).", "ωB97M-V saddle search, relaxations and vibrations, in the DFT code (33 atoms): 972 s on 32 vCPUs (AMD EPYC)."]}